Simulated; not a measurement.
{"molecule": "Ta(SH)3", "what": "How tris(sulfanyl)tantalum ionises, takes up an electron and breaks into ions, in the gas", "formula": "H3S3Ta", "ligands": {"SH": "sulfanyl"}, "about": "Each species is calculated as one molecule in vacuum, in its lowest form found. Molecules are chosen to fill series, and some have never been made.", "note": "Ta(SH)3 has 3 further Ta–H contacts at a bonding distance (2.16, 2.17, 2.18 Å).", "series": ["The ions of M(SH)3, in the gas", "The ions of TaX3, in the gas", "The ions of Ta(SH)ₙ, in the gas", "Ions by the loss of SH from M(SH)3, in the gas", "Ions by the loss of X from TaX3, in the gas", "Ions by the loss of SH from Ta(SH)ₙ, in the gas"], "method": {"program": "PySCF 2.15.1, with density fitting. Our own code converges most of its orbitals, by direct minimisation, moves the atoms, and does some of its sums in a faster order.", "structures": "Relaxed in ωB97X-D3(BJ) and def2-TZVP (def2-SVP on C and H past 12 atoms), with core potentials beyond Kr, and with diffuse s and p functions for an anion. Differences of its forces gave the harmonic vibrations. Hirshfeld's charges and spins rest on spherical, spin-restricted Hartree–Fock atoms in their ground configurations, with fractional fillings.", "search": "A neutral's shapes, conformers and spins were searched with the learned potential OrbMol-v2, and then with DFT. Each ion was relaxed in its likely spins, first in def2-SVP, from the neutral's structure, from forms that the potential proposed and, with up to 8 atoms, from stretched and bent ones. It's the lowest form that any start reached, even if its bonds changed. Other isomers weren't searched for, and may lie lower.", "energies": "Differences of single points on those structures, with all electrons and scalar relativity (X2C), in x2c-TZVPPall with diffuse s, p and d functions (on H, x2c-TZVPall with a diffuse s). Each electronic state is the lowest found in ωB97X-D3(BJ), and the other methods start from it. Open shells are unrestricted, and so is a singlet where that was found to lower it. The main method is ωB97M-V, whose VV10 term is added after convergence, and B2GP-PLYP is a double hybrid. Each species has the spin that is lowest in ωB97M-V, unless all three other functionals put another lower. PBE0, and r²SCAN more so, tend to spread a hole or an extra electron too widely, which makes such ions too stable. An anion counts only if it holds its electron, in ωB97M-V and at its own structure, since the energy of one that doesn't depends on the basis.", "CCSD(T)": "On BHandHLYP's determinant of the same state, in x2c-QZVPPall with diffuse s to f functions (on H, x2c-TZVPPall with diffuse s and p). The empty orbitals are cut to the natural ones with fillings over about 10⁻⁴, and MP2 adds the rest. The valence is correlated, with the outer core of groups 1 to 12 and the filled d shell of groups 13 and 14. It isn't extrapolated to a complete basis.", "shared_terms": "Every method's value includes the same spin–orbit shift, from two-component X2C with Boettger's screening, in a split-valence basis, with 30% exact and 70% non-collinear Slater exchange, whose spin part is scaled where a transition metal's spin would otherwise change. In tests that scaling itself lowered a state by up to 0.14 eV (2% of an ionisation energy), and which states had it isn't recorded. The shift can also miss much of a degenerate level's lowering, which matters most in small radicals of heavy metals. Adiabatic values and thresholds are for 0 K, with the same unscaled zero-point energies. Vertical ones have none. An affinity is positive where the anion lies below the neutral.", "neutrals_whose_search_was_refined_in_PBE0-D3(BJ)_in_dft": ["SH"]}, "checks_against_measurements": ["On 24 measured vertical ionisation energies of transition metals' compounds (d⁰ and d¹⁰ halides and oxides, metallocenes and two carbonyls), ωB97M-V is off by a mean of 0.22 eV (2.3%), which passes the limit of 5% that was set beforehand, as do its trends. It had no case like this one, so this counts as unchecked.", "On 23 measured adiabatic ionisation energies of transition metals' compounds (small oxides, carbonyls, Cp compounds and three monofluorides), ωB97M-V is off by a mean of 0.22 eV (2.9%), which passes the limit of 5% that was set beforehand, as do its trends. It had no case like this one, so this counts as unchecked.", "On 36 measured adiabatic electron affinities of transition metals' compounds (mostly oxides and carbonyls, with only two halides), ωB97M-V is off by a mean of 0.20 eV (9.8%), which passes the limit of 12% that was set beforehand, as do its trends. It had no case like this one, so this counts as unchecked.", "On 14 measured vertical detachment energies (two thirds of them of metal halides' closed-shell anions), ωB97M-V is off by a mean of 0.13 eV (2.7%), but that is too few to judge. It gave no value for 1 more. Its mean signed error is -2.0%, and its largest is 0.22 eV. Its differences between related molecules are 17% off, and 5 of the 5 that are clearly not zero have the right sign. The other methods' mean errors are PBE0-D3(BJ) 11.1% on 14, r²SCAN-D4 15.0% on 14, B2GP-PLYP-D3(BJ) 5.4% on 14, CCSD(T) 1.2% on 14.", "On 16 measured thresholds of dissociative ionisation (of halomethanes, three hydrides and three carbonyls), ωB97M-V is off by a mean of 0.25 eV (2.1%), which passes the limit of 3% that was set beforehand, as do its trends. It had no case like this one, so this counts as unchecked.", "Vertical affinities and the other thresholds have no check of their own."], "check_of_the_search": "120 of these molecules, of up to 25 atoms, were drawn at random and calculated again from other starts, with twice the search. Of 63 main-group ones, 59 kept their ionisation energies and adiabatic affinity within 0.05 eV (about 0.5% of an ionisation energy), and in 1 a value changed by over 0.2 eV or only one search found the ion. Of 57 with a transition metal, 54 kept their ionisation energies and adiabatic affinity within 0.05 eV (about 0.5% of an ionisation energy), and in none a value changed by over 0.2 eV or only one search found the ion.", "check_in_a_second_code": "Psi4 1.11 repeated ωB97M-V's single points for 56 small molecules drawn at random, from its own first guess and with no search for the electronic state. Of 99 adiabatic ionisation energies and affinities, 88 agree within 0.02 eV (about 0.2% of an ionisation energy, or 1% of an affinity), and 9 differ by over 0.1 eV. In 8 of those Psi4's total energies are the higher, as they would be if it stopped in a higher state. The median difference is 0.3 meV. ", "doubts": ["Some of these results are doubtful; see the notes after them."], "ionisation": {"vertical_ionisation_energy": {"eV": {"ωB97M-V": 7.77, "PBE0-D3(BJ)": 7.68, "r²SCAN-D4": 7.67, "B2GP-PLYP-D3(BJ)": 7.75, "CCSD(T)": 7.82}, "agreement": "They agree on its sign, and span 0.15 eV (2% of ωB97M-V's).", "of_which_eV": {"spin–orbit": 0.04}}, "adiabatic_ionisation_energy": {"eV": {"ωB97M-V": 7.14, "PBE0-D3(BJ)": 6.96, "r²SCAN-D4": 6.88, "B2GP-PLYP-D3(BJ)": 7.02, "CCSD(T)": 7.11}, "agreement": "They agree on its sign, and span 0.26 eV (4% of ωB97M-V's).", "of_which_eV": {"zero-point": 0.04, "spin–orbit": 0.04}}, "the_ion's_relaxation_from_the_neutral's_structure_in_ωB97M-V_eV": -0.67, "the_orbital_that_is_emptied_in_ωB97M-V": {"percent_on": {"Ta 5d": 69, "Ta 6s": 18, "S 3p": 7, "H 1s": 4}, "rms_radius_Å": 1.6, "without_that_electron_it_is_a": "doublet"}}, "attachment": {"vertical_electron_affinity": {"eV": {"ωB97M-V": 1.0, "PBE0-D3(BJ)": 1.14, "r²SCAN-D4": 1.15, "B2GP-PLYP-D3(BJ)": 1.04, "CCSD(T)": 1.08}, "agreement": "They agree on its sign, and span 0.15 eV (15% of ωB97M-V's).", "of_which_eV": {"spin–orbit": 0.03}}, "adiabatic_electron_affinity": {"the_ion_is": "rearranged", "eV": {"ωB97M-V": 3.32, "PBE0-D3(BJ)": 3.35, "r²SCAN-D4": 3.39, "B2GP-PLYP-D3(BJ)": 3.37, "CCSD(T)": 3.39}, "agreement": "They agree on its sign, and span 0.07 eV (2% of ωB97M-V's).", "of_which_eV": {"zero-point": -0.01, "spin–orbit": -0.05}}, "anion's_vertical_detachment_energy": {"the_ion_is": "rearranged", "eV": {"ωB97M-V": 2.21, "PBE0-D3(BJ)": 2.13, "r²SCAN-D4": 2.06, "B2GP-PLYP-D3(BJ)": 1.94, "CCSD(T)": 2.04}, "agreement": "They agree on its sign, and span 0.27 eV (12% of ωB97M-V's).", "of_which_eV": {"spin–orbit": 0.01}}, "the_ion's_relaxation_from_the_neutral's_structure_in_ωB97M-V_eV": -2.41, "the_extra_electron's_orbital_in_the_relaxed_anion_in_ωB97M-V": {"percent_on": {"Ta 5d": 80, "S 3p": 8, "H 1s": 4, "beyond the free atoms' filled and partly filled shells": 4}, "rms_radius_Å": 1.6, "without_that_electron_it_is_a": "singlet"}, "notes": ["Ta(SH)3⁻ has 2 stretched or broken Ta–H bonds (2.83, 2.99 Å) and 1 stretched or broken S–H bond (3.21 Å).", "A spectrum is unlikely to show the adiabatic value, since that form is so unlike the neutral, and a barrier may lie between them."]}, "breaking": {"a_threshold_is": "The least energy that an electron has to bring, for two parts at rest in their lowest forms. An ion can appear later than that, since no barrier or rate of breaking is calculated, and attachment happens only at the molecule's resonances, which aren't calculated either. A negative threshold means that the step gives out energy. To break a bond into neutrals or an ion pair, an electron usually has to excite the molecule first, which can take several eV more than the energy given. Only the breaks that are listed were calculated, and another, such as one within a ligand or the loss of H2 or HX, may need less.", "breaks": [{"parts": [{"species": "Ta(SH)2", "name": "bis(sulfanyl)tantalum", "spins": {"Ta(SH)2": "doublet", "Ta(SH)2⁺": "singlet", "Ta(SH)2⁻": "triplet"}, "in_ωB97M-V_eV": {"adiabatic ionisation energy, to Ta(SH)2⁺ (rearranged)": 6.45, "adiabatic electron affinity": 1.3}, "notes": ["Ta(SH)2⁺ has 1 stretched or broken S–H bond (2.84 Å) and 1 new Ta–H contact at a bonding distance (1.73 Å).", "In the search's def2-SVP, the lowest form with the neutral's bonds is a triplet 0.8 eV higher, which may not be a minimum."]}, {"species": "SH", "name": "sulfanyl radical", "spins": {"SH": "doublet", "SH⁺": "triplet", "SH⁻": "singlet"}, "in_ωB97M-V_eV": {"adiabatic ionisation energy": 10.39, "adiabatic electron affinity": 2.27}}], "thresholds": [{"bond dissociation energy at 0 K": "Ta(SH)3 → Ta(SH)2 + SH", "eV": {"ωB97M-V": 3.78, "PBE0-D3(BJ)": 3.88, "r²SCAN-D4": 3.88, "B2GP-PLYP-D3(BJ)": 4.01, "CCSD(T)": 3.87}, "agreement": "They agree on its sign, and span 0.23 eV (6% of ωB97M-V's).", "of_which_eV": {"zero-point": -0.05, "spin–orbit": -0.15}}, {"dissociative ionisation": "e⁻ + Ta(SH)3 → Ta(SH)2⁺ (rearranged) + SH + 2 e⁻", "eV": {"ωB97M-V": 10.23, "PBE0-D3(BJ)": 10.05, "r²SCAN-D4": 9.98, "B2GP-PLYP-D3(BJ)": 9.85, "CCSD(T)": 9.95}, "agreement": "They agree on its sign, and span 0.38 eV (4% of ωB97M-V's).", "of_which_eV": {"zero-point": -0.01, "spin–orbit": 0.02}, "dissociation_energy_of_Ta(SH)3⁺_into_these_in_ωB97M-V_eV": 3.09}, {"dissociative ionisation": "e⁻ + Ta(SH)3 → Ta(SH)2 + SH⁺ + 2 e⁻", "eV": {"ωB97M-V": 14.16, "PBE0-D3(BJ)": 14.24, "r²SCAN-D4": 14.25, "B2GP-PLYP-D3(BJ)": 14.3, "CCSD(T)": 14.22}, "agreement": "They agree on its sign, and span 0.14 eV (1% of ωB97M-V's).", "of_which_eV": {"zero-point": -0.05, "spin–orbit": -0.12}, "dissociation_energy_of_Ta(SH)3⁺_into_these_in_ωB97M-V_eV": 7.03}, {"dissociative attachment": "e⁻ + Ta(SH)3 → Ta(SH)2⁻ + SH", "eV": {"ωB97M-V": 2.48, "PBE0-D3(BJ)": 2.62, "r²SCAN-D4": 2.78, "B2GP-PLYP-D3(BJ)": 2.69, "CCSD(T)": 2.5}, "agreement": "They agree on its sign, and span 0.30 eV (12% of ωB97M-V's).", "of_which_eV": {"zero-point": -0.08, "spin–orbit": -0.03}, "dissociation_energy_of_Ta(SH)3⁻_into_these_in_ωB97M-V_eV": 5.79}, {"dissociative attachment": "e⁻ + Ta(SH)3 → Ta(SH)2 + SH⁻", "eV": {"ωB97M-V": 1.51, "PBE0-D3(BJ)": 1.69, "r²SCAN-D4": 1.67, "B2GP-PLYP-D3(BJ)": 1.83, "CCSD(T)": 1.62}, "agreement": "They agree on its sign, and span 0.32 eV (21% of ωB97M-V's).", "of_which_eV": {"zero-point": -0.05, "spin–orbit": -0.12}, "dissociation_energy_of_Ta(SH)3⁻_into_these_in_ωB97M-V_eV": 4.83}, {"ion pair": "e⁻ + Ta(SH)3 → Ta(SH)2⁺ (rearranged) + SH⁻ + e⁻", "eV": {"ωB97M-V": 7.96, "PBE0-D3(BJ)": 7.86, "r²SCAN-D4": 7.77, "B2GP-PLYP-D3(BJ)": 7.67, "CCSD(T)": 7.7}, "agreement": "They agree on its sign, and span 0.29 eV (4% of ωB97M-V's).", "of_which_eV": {"zero-point": -0.01, "spin–orbit": 0.04}}]}], "notes": ["In ωB97M-V the lowest dissociative ionisation here is e⁻ + Ta(SH)3 → Ta(SH)2⁺ (rearranged) + SH + 2 e⁻, at 10.23 eV. It's the lowest in the other methods too.", "Of the thresholds given, the lowest whose ion keeps its own bonds is e⁻ + Ta(SH)3 → Ta(SH)2 + SH⁺ + 2 e⁻, at 14.16 eV.", "In ωB97M-V the lowest dissociative attachment here is e⁻ + Ta(SH)3 → Ta(SH)2 + SH⁻, at 1.51 eV. It's the lowest in the other methods too."]}, "structures": [{"species": "Ta(SH)3", "spin": "singlet", "spins_relaxed": ["singlet", "triplet"], "electronic_energies_of_other_low_spins_over_this_one_eV": {"triplet": {"ωB97M-V": 0.05, "PBE0-D3(BJ)": -0.1, "r²SCAN-D4": -0.08, "B2GP-PLYP-D3(BJ)": 0.11}}, "starts_relaxed": {"by the learned potential": 70, "by DFT": 13}, "in_ωB97X-D3(BJ)": {"parts": [{"part": "Ta", "count": 1, "Hirshfeld_charge_e": 0.27}, {"part": "SH", "count": 3, "distances_Å": {"Ta–S": 2.289}, "Hirshfeld_charge_e": -0.09}], "angles_degrees": {"S–Ta–S": [119, 121]}, "zero_point_energy_eV": 0.682, "harmonic_wavenumbers_cm⁻¹": "88 101 101 257 278 294 332 366 382 677 682 754 2196 2231 2261", "atoms_Å": "Ta 0.000 0.000 0.000; S -1.419 1.770 0.308; H -0.347 1.773 1.214; S -0.315 -1.905 1.217; H -1.071 -1.878 0.028; S 1.830 0.259 -1.343; H 0.677 -0.107 -2.061"}}, {"species": "Ta(SH)3⁺", "spin": "doublet", "⟨S²⟩_in_ωB97M-V": 0.76, "starts_relaxed": {"by the learned potential": 28, "by DFT": 7}, "in_ωB97X-D3(BJ)": {"parts": [{"part": "Ta", "count": 1, "Hirshfeld_charge_e": 0.63, "Hirshfeld_spin": 1.01}, {"part": "SH", "count": 3, "distances_Å": {"Ta–S": 2.289}, "Hirshfeld_charge_e": 0.12, "Hirshfeld_spin": 0.0}], "angles_degrees": {"S–Ta–S": [120]}, "zero_point_energy_eV": 0.72, "harmonic_wavenumbers_cm⁻¹": "60 100 101 166 179 181 394 430 430 474 558 558 2662 2663 2665", "atoms_Å": "Ta 0.000 0.000 0.000; S -0.647 2.163 0.377; H -1.286 1.769 1.503; S -0.639 -1.655 1.445; H -0.028 -2.569 0.656; S 1.284 -0.508 -1.825; H 1.297 0.800 -2.171"}}, {"species": "Ta(SH)3⁻", "spin": "doublet", "⟨S²⟩_in_ωB97M-V": 0.76, "spins_relaxed": ["doublet", "quartet"], "starts_relaxed": {"by the learned potential": 32, "by DFT": 9}, "in_ωB97X-D3(BJ)": {"parts": [{"part": "Ta", "count": 1, "Hirshfeld_charge_e": 0.22, "Hirshfeld_spin": 0.83}, {"part": "SH", "count": 1, "distances_Å": {"Ta–S": 2.404}, "Hirshfeld_charge_e": -0.3, "Hirshfeld_spin": 0.11}, {"part": "SH", "count": 1, "distances_Å": {"Ta–S": 2.191}, "Hirshfeld_charge_e": -0.68, "Hirshfeld_spin": 0.03}, {"part": "SH", "count": 1, "distances_Å": {"Ta–S": 2.415}, "Hirshfeld_charge_e": -0.24, "Hirshfeld_spin": 0.03}], "angles_degrees": {"S–Ta–S": [112, 115, 117]}, "zero_point_energy_eV": 0.696, "harmonic_wavenumbers_cm⁻¹": "85 96 106 239 294 327 338 351 497 518 596 619 1782 2666 2719", "atoms_Å": "Ta 0.000 0.000 0.000; S -1.107 2.100 0.375; H -0.200 2.766 1.114; S 0.168 -1.350 1.718; H -1.391 -0.567 -0.976; S 2.008 0.246 -1.319; H 1.425 1.098 -2.180"}}], "notes_on_the_results": {"doubts": ["The methods disagree on the spin of Ta(SH)3: the triplet is lower in PBE0-D3(BJ) and r²SCAN-D4, by up to 0.10 eV. The relaxed Ta(SH)3 is taken as the singlet in every method.", "The methods disagree on the spin of Ta(SH)2: the quartet is lower in PBE0-D3(BJ), by up to 0.07 eV. The relaxed Ta(SH)2 is taken as the doublet in every method.", "In the reference determinant of B2GP-PLYP-D3(BJ), Ta(SH)2 is a mixture of spins (⟨S²⟩ is 1.29, against 0.75 for a pure doublet), which makes B2GP-PLYP-D3(BJ) less sure.", "The methods disagree on the spin of Ta(SH)2⁻: the singlet is lower in r²SCAN-D4, by up to 0.09 eV. The relaxed Ta(SH)2⁻ is taken as the triplet in every method.", "In ωB97M-V the neutral is 1.17 eV lower at the anion's structure than at its own, so it has a lower form."]}, "run_times": ["search over shapes, conformers and spins, with the learned potential OrbMol-v2, 2 runs (5 to 7 atoms): 29 to 30 s each on 4 vCPUs (AMD EPYC).", "ωB97X-D3(BJ) relaxations of a neutral species, with its vibrations, and its single points in four functionals and with spin–orbit coupling, and its ions at that structure, its Hartree–Fock orbitals and its dipole in small fields, in PySCF (7 atoms): 1,530 s on 8 vCPUs (AMD EPYC).", "CCSD(T) in a quadruple-zeta basis, in PySCF, 6 runs (7 atoms): 166 to 1,027 s each on 16 vCPUs (AMD EPYC, Intel Xeon).", "search over the ions' shapes, conformers and spins, with the learned potential OrbMol-v2, 2 runs (5 to 7 atoms): 29 to 43 s each on 4 vCPUs (AMD EPYC).", "ωB97X-D3(BJ) relaxations of a cation, with its vibrations, and its single points in four functionals and with spin–orbit coupling, in PySCF (7 atoms): 511 s on 8 vCPUs (AMD EPYC).", "ωB97X-D3(BJ) relaxations of an anion, with its vibrations, and its single points in four functionals and with spin–orbit coupling, in PySCF (7 atoms): 813 s on 8 vCPUs (AMD EPYC).", "ωB97X-D3(BJ) relaxations of a neutral species, with its vibrations, and its single points in four functionals and with spin–orbit coupling, and its ions at that structure, its Hartree–Fock orbitals and its dipole in small fields, in PySCF, 2 runs (2 to 5 atoms): 40 to 1,252 s each on 4 vCPUs (AMD EPYC).", "CCSD(T) in a quadruple-zeta basis, in PySCF, 6 runs (5 atoms): 95 to 516 s each on 8 vCPUs (AMD EPYC).", "ωB97X-D3(BJ) relaxations of a cation, with its vibrations, and its single points in four functionals and with spin–orbit coupling, in PySCF, 2 runs (2 to 5 atoms): 25 to 653 s each on 4 vCPUs (AMD EPYC).", "ωB97X-D3(BJ) relaxations of an anion, with its vibrations, and its single points in four functionals and with spin–orbit coupling, in PySCF, 2 runs (2 to 5 atoms): 28 to 1,594 s each on 4 vCPUs (AMD EPYC).", "CCSD(T) in a quadruple-zeta basis, in PySCF, 3 runs (2 atoms): 8 to 18 s each on 4 vCPUs (AMD EPYC).", "a repeat of a neutral's Hartree–Fock orbitals, in PySCF (7 atoms): 14 s on 16 vCPUs (AMD EPYC)."]}